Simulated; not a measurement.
{"formula": "Cs5AgO2Te", "space_group": "P4/mmm", "property": "band gap", "method": {"name": "HSE06, without phonons or spin–orbit coupling, but for the values that name the coupling", "program": "dft", "known_error": "In our tests on 80 compounds of Cu or Ag, HSE06 missed the measured gap by 0.35 eV on average, and was usually too narrow."}, "notes": ["The change that spin–orbit coupling makes to the gap is from HSE06 made self-consistent with it."], "structure": {"cell": {"a": 5.904, "c": 9.826}, "sites": [["Cs", "1a", 0, 0, 0], ["Cs", "4i", 0, 0.5, 0.2654], ["Ag", "1b", 0, 0, 0.5], ["O", "2g", 0, 0, 0.2958], ["Te", "1c", 0.5, 0.5, 0]], "relaxed_in": "r²SCAN+rVV10", "starting_structure": "a calculated one from the Alexandria database"}, "values": {"band_gap_eV": 2.26, "gap_type": "indirect, but nearly direct", "valence_top_at": "Z", "conduction_bottom_at": "Γ", "least_direct_gap_eV": 2.29, "least_direct_gap_at": "Γ", "band_gap_with_spin_orbit_eV": 2.25, "least_direct_gap_with_spin_orbit_eV": 2.27}, "ground_state": {"method": "r²SCAN+rVV10", "program": "dft", "energy_above_hull_meV_per_atom": 24, "band_gap_eV": 1.27, "band_gap_with_spin_orbit_eV": 1.25, "magnetic_order": "none"}, "run_times": {"this_property": ["HSE06 single point with band energies (9 atoms, 75 k-points, bands at 4 k-points): 16 s on 16 vCPUs (AMD EPYC).", "HSE06 single point (9 atoms, 18 k-points): 7 s on 16 vCPUs (Intel Xeon).", "HSE06+SOC single point (9 atoms, 18 k-points): 21 s on 16 vCPUs (AMD EPYC).", "Together these used 12 vCPU-minutes."]}}